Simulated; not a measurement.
{"what": "One Ar atom of 15 eV hits amorphous SiO₂ with 1.4 free OH per nm², along the normal, as an ion from a plasma would", "aimed_at": "point 1 of an evenly scattered sequence", "series": "Other records change one of the energy, the projectile, the angle, the aim and the surface.", "method": "Born–Oppenheimer dynamics on r²SCAN forces from plane-wave PAW DFT in VASP, at a cutoff of 400 eV, with the PAW files O_GW_new, Si_GW, H_GW and Ar_GW, the Γ point, Gaussian smearing of 0.08 eV and no dipole correction. Our script moved the atoms by velocity Verlet, with a varying time step. The slab was relaxed in r²SCAN, to forces of 0.12 eV/Å, and starts at rest, with no thermal or zero-point motion. The Ar arrives as a neutral atom with 15 eV far from the surface, and stands for an ion that has been neutralised on its way in. The atoms at the slab's back are on weak springs, with friction and a mass of at least 16 daltons, so that they take up the shock as a deep solid would. Atoms over 6.8 Å to the side of the first contact have a weaker friction, which takes up what would have spread sideways, unless the projectile has touched them or they're off their sites. Spin-polarised states are tried as atoms come loose. They're also tried every 70 steps while a bond is broken. If a trial's state is lower, and the atom or group that gains the moment is loose, that gets the difference back as motion, having been pulled back by too high a state. Otherwise the difference is lost. Whatever comes clear of the slab is taken out of the cell, and its energy is corrected for the rest of its way by calculating it and the slab apart. The run ends 60 fs after the last atom had 1 eV or was on its way out, or at a limit of time or steps. It goes on for up to 510 fs after the hardest collision while a halogen, or a projectile heavier than He, is driven in and most of the energy is potential, since it may then rebound. If a bond has changed, an atom other than H is over 2 Å from its place, or the slab has gained or lost an atom, it's then relaxed with its back held, which is a sudden quench. In the energy's account and the table of steps, what can't get away counts as it was when taken out.", "surface": "The slab was cut from a glass that the learned potential PET-MAD-S 1.6 quenched from the melt, and that r²SCAN+rVV10 relaxed to zero stress. Its lower part is held, and the cut bonds there are capped with H or OH. That potential chose which silanols to condense, and annealed the top, and r²SCAN+rVV10 then chose among several forms. This is one patch of 1.5 nm² of one glass, whose sites differ from each other and from other patches'. It has strained small rings, and hollows about 5 Å deep. Its two silanols are a vicinal pair, with no hydrogen bond. One top Si is strongly flattened, and may be unusually reactive. For this impact it was repeated sideways, to 2 times the area. The cell is Si₅₈O₁₁₆H₁₆, over 290 Å², and 10.0 Å thick. Here only 38 atoms count as its back, and the rest are free.", "known_errors": "This is one trajectory, and no yield or mean. The first collision changes smoothly with the aim and the energy, but what leaves and what damage stays can change wholly with a shift of a few tenths of an Å, as a real surface's vibrations would bring. The surface is undamaged, where one under a plasma is soon disordered. The electrons stay in their ground state, so an ion's neutralisation energy and any heating of the electrons are left out. Along the part of its path that lies no more than 1 Å outside the slab, Lindhard and Scharff's formula puts the projectile's loss to them at 0.5 eV (3% of its energy), which is only a rough guide for so slow an atom, and ignores the slab's gap, which should lessen it. The usual cells' sizes and frictions were tested with the learned potential NEP89 and a ZBL repulsion, on 780 impacts of Ar at 25 to 75 eV on 13 surfaces, against cells of about 800 to 1,500 atoms, which for the amorphous ones were wider but no deeper. The projectile's fate was the same in 97%, and the energy that it kept differed by a mean 0.4% of the impact's. Where either cell lost an atom off its top, both lost as many in about 70%. The counts of broken bonds differed by 28% of their mean. This sort of impact hasn't been checked against measurements.", "doubts": ["Some of these results are doubtful; see the notes after them."], "depths": "Depths count down from the host's top, which is the highest atom of its own elements in the slab at rest, outside any loose molecule, and are negative above that. Bonds are judged by distance.", "first_atoms_near_the_line_of_flight_in_r²SCAN": [{"atom": "O", "depth_Å": 0.64, "off_the_line_by_Å": 0.34, "bonded_to": "2 Si", "its_shortest_bond_Å": 1.64, "Bader_charge_e": -1.59}, {"atom": "Si", "depth_Å": 1.21, "off_the_line_by_Å": 1.46, "bonded_to": "4 O", "its_shortest_bond_Å": 1.63, "Bader_charge_e": 3.21}, {"atom": "Si", "depth_Å": 1.16, "off_the_line_by_Å": 1.74, "bonded_to": "4 O", "its_shortest_bond_Å": 1.62, "Bader_charge_e": 3.22}, {"atom": "O", "depth_Å": 2.79, "off_the_line_by_Å": 1.17, "bonded_to": "2 Si", "its_shortest_bond_Å": 1.6, "Bader_charge_e": -1.62}], "outcome_in_r²SCAN": "The Ar is reflected, but skims along the surface with 2.34 eV, and its motion along the normal is 0.03 eV short of getting away. It was taken out before it met the surface again, so its fate is open. Nothing else leaves within 217 fs. No bond is left broken or new.", "the_trajectory_in_r²SCAN": {"fs": 217, "steps": 145, "the_projectile's_greatest_depth_Å": 0.31, "its_closest_approaches_Å": {"H": 3.07, "O": 1.81, "Si": 2.2}, "what_came_clear": [{"what": "Ar", "through": "the top", "clear_after_fs": 157, "lacks_along_the_normal_to_get_away_eV": 0.03, "kinetic_energy_sideways_eV": 2.34, "cost_of_the_rest_of_its_way_when_taken_out_eV": 0.04}], "greatest_kinetic_energy_of_one_of_the_slab's_atoms_eV": {"O": {"in_the_trajectory": 6.23, "from_a_head-on_collision_of_two_free_atoms": 12.25}, "Si": {"in_the_trajectory": 0.89, "from_a_head-on_collision_of_two_free_atoms": 14.54}, "H": {"in_the_trajectory": 0.3, "from_a_head-on_collision_of_two_free_atoms": 1.44}}, "where_the_energy_is_at_the_end_eV": {"the_motion_of_all_that_left": 2.34, "the_motion_of_all_that_stayed": 5.03, "potential_energy": 4.78, "taken_up_by_friction": 3.16, "lost_by_the_total's_error": -0.32}, "some_steps": {"columns": ["fs", "the projectile's depth, Å", "its kinetic energy, eV", "its nearest atom, Å", "the slab's kinetic energy, eV", "the potential energy, eV"], "rows": [[1.3, -2.69, 15.01, "O 3.35", 0.0, -0.02], [8.8, -2.06, 14.85, "O 2.72", 0.0, 0.14], [16.3, -1.43, 13.3, "O 2.13", 0.1, 1.57], [25.3, -0.81, 6.05, "O 1.81", 3.23, 5.69], [43.3, -0.24, 1.49, "Si 2.20", 5.6, 7.88], [67.3, 0.11, 1.31, "Si 2.39", 4.97, 8.68], [91.3, 0.28, 1.76, "Si 2.43", 6.11, 6.87], [110.8, 0.31, 2.2, "Si 2.66", 5.1, 7.16], [130.3, 0.29, 2.31, "O 3.08", 5.47, 6.39], [148.3, 0.27, 2.34, "O 3.51", 5.95, 5.5], [188.8, null, null, null, 5.92, 4.55]]}}, "the_hardest_collision": {"about": "The step with the greatest force on the projectile, before anything had left. Its potential energy counts from the slab at rest and the projectile far away, and is a single point in each method on r²SCAN's structures.", "fs": 25.3, "depth_Å": -0.81, "nearest_atom": "O", "distance_Å": 1.81, "r²SCAN_force_eV_per_Å": 16.8, "the_projectile's_kinetic_energy_eV": 6.05, "potential_energy_eV": {"r²SCAN": 5.69, "r²SCAN+rVV10": 5.59, "PBEsol": 5.38, "RPBE": 6.12, "HSE06": 5.7}, "the_methods'_spread": "0.74 eV, which is 5% of the impact's energy", "potential_energy_in_tests_eV": {"r²SCAN with a cutoff of 600 eV": 5.67}}, "tests": [{"test": "The whole impact again in r²SCAN, in a larger cell (Si₁₁₆O₂₃₂H₃₂, over 580 Å² and 10.0 Å thick)", "outcome": "The Ar is reflected, but skims along the surface with 2.27 eV, and its motion along the normal is 0.03 eV short of getting away. It was taken out before it met the surface again, so its fate is open. Nothing else leaves within 220 fs. No bond is left broken or new.", "the_projectile's_greatest_depth_Å": 0.15, "the_fastest_recoil_eV": 6.25}], "starting_structure": {"about": "36 atoms at and beneath the first contact, relaxed in r²SCAN. All places are in Cartesian Å, with x and y from the aim, and z from the host's top. The line of flight crosses x = y = 0 at z = 2.08.", "cell": [[11.864, 12.041, 0.0], [-12.232, 12.041, 0.0], [0.0, 0.0, 24.0]], "r²SCAN_gap_on_these_k-points_eV": 5.86, "atoms": ["H 4.17 0.26 0.15", "O 4.64 1.09 0.00", "O -0.26 2.53 -0.36", "H -0.20 3.49 -0.50", "O 4.70 3.59 -0.55", "O 0.34 0.05 -0.64", "O 1.33 -2.35 -0.69", "O 2.31 2.00 -0.81", "Si 3.93 2.18 -0.97", "O -1.27 -2.51 -0.99", "O -2.42 -5.01 -1.08", "Si 0.76 1.56 -1.16", "Si 0.03 -1.46 -1.21", "O 2.95 -4.78 -1.60", "O 0.35 -4.40 -1.65", "Si 1.81 -3.58 -1.69", "Si -1.27 -4.01 -1.71", "O 4.24 1.94 -2.58", "O 2.66 -2.59 -2.70", "O -0.20 -1.15 -2.79", "O 0.59 1.72 -2.79", "O -1.62 -4.15 -3.35", "O -1.20 3.53 -3.41", "Si 0.19 2.83 -3.90", "Si -2.58 4.18 -3.97", "O 1.39 3.92 -3.98", "Si 2.94 -1.91 -4.14", "O 4.29 -1.02 -4.16", "O 0.57 -3.23 -4.20", "Si 0.23 -1.64 -4.25", "Si -0.39 -4.51 -4.36", "O -3.61 2.99 -4.38", "O 1.67 -0.95 -4.55", "O -0.95 -1.48 -5.32", "O -0.01 2.28 -5.41", "O -3.10 -0.32 -6.02"]}, "notes_on_the_results": {"doubts": ["The total energy rose by up to 0.32 eV (2% of the impact's energy)."]}, "run_times": ["r²SCAN relaxation in VASP, 4 runs (190 to 380 atoms): 3,736 to 26,423 s each on 32 vCPUs (AMD EPYC, Intel Xeon).", "single points of a free atom or molecule in VASP, in several spin states (r²SCAN), 2 runs (1 atoms): 32 to 34 s each on 16 vCPUs (AMD EPYC, Intel Xeon).", "a leg of a r²SCAN trajectory in VASP, 15 runs (191 to 381 atoms): 2,948 to 14,258 s each on 32 vCPUs (AMD EPYC, Intel Xeon).", "single points in VASP (r²SCAN, r²SCAN+rVV10, PBEsol, RPBE), 2 runs (190 to 191 atoms): 674 to 861 s each on 32 vCPUs (AMD EPYC).", "single points of a free atom or molecule in VASP, in several spin states (r²SCAN, r²SCAN+rVV10, PBEsol, RPBE) (1 atoms): 54 s on 16 vCPUs (AMD EPYC).", "r²SCAN single point in VASP, with Bader's charges by critic2 (190 atoms): 335 s on 32 vCPUs (AMD EPYC).", "single points in VASP (r²SCAN, HSE06), 2 runs (190 to 191 atoms): 2,364 to 2,367 s each on 32 vCPUs (AMD EPYC).", "single points of a free atom or molecule in VASP, in several spin states (r²SCAN, HSE06) (1 atoms): 52 s on 16 vCPUs (AMD EPYC).", "single point in VASP (r²SCAN), 2 runs (190 to 191 atoms): 639 to 813 s each on 32 vCPUs (AMD EPYC, Intel Xeon)."]}